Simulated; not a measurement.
{"formula": "PuSbCl6", "space_group": "R-3", "property": "relaxed structure and formation energy", "method": {"name": "r²SCAN+rVV10", "program": "dft", "known_error": "On compounds of Pa to Cm in our tests, with or without rVV10, it missed over 50 measured formation enthalpies by 0.07 to 0.08 eV per atom and 147 volumes by 2.2% on average."}, "notes": ["A learned potential took the relaxation's first steps, and DFT finished it. No distortion of lower symmetry was looked for, except any that an order of spins or orbitals brings, so the crystal may be unstable against one.", "The values with spin–orbit coupling rest on a further run, with no atom moved and the spins started along c. All the others leave it out. With Pa to Cm we haven't tested the coupling's effect on the formation energy against measurement, and it can differ much between functionals and between programs.", "The hull is built from a list of measured and predicted phases of these elements, in the same method. Most of those were relaxed by a learned potential and then loosely by DFT, which in a few left the potential's cell as it was.", "In our tests the cohesive energies of Th to Cm missed by up to 1 eV per atom.", "The density takes Pu's mass number as 244.", "Our list of phases has no other structure of this formula, so none was compared.", "A partly filled 5f shell has several states in r²SCAN, and a calculation can end in one that is up to 0.1 eV per atom above the lowest, with another gap and another ranking of the magnetic orders.", "The moments on plutonium are the spins alone, without the orbital moment, which opposes the spin and is usually as large or larger. The real moments on plutonium, and their order, may be quite different, or they may vanish. With five 5f electrons plutonium's real moment is about 1 μB at most, and with six it is zero, so a larger spin here doesn't mean a larger real moment.", "Plutonium has no stable isotope, so this crystal is radioactive.", "With spin–orbit coupling a gap in r²SCAN+rVV10 is usually too narrow, so it needn't be nearer the real one than the gap without.", "r²SCAN+rVV10 can choose the wrong magnetic order, or give one to a crystal that really has none."], "caution": "Some of these results are doubtful; see the notes after them.", "structure": {"cell": {"a": 6.509, "c": 18.473}, "sites": [["Pu", "3a", 0, 0, 0], ["Sb", "3b", 0, 0, 0.5], ["Cl", "18f", 0.0052, 0.3248, 0.2486]], "relaxed_in": "r²SCAN+rVV10", "before_relaxation": {"source": "a calculated one from the Alexandria database", "space_group": "R-3", "cell": {"a": 6.748, "c": 18.793}, "sites": [["Pu", "3a", 0, 0, 0], ["Sb", "3b", 0, 0, 0.5], ["Cl", "18f", 0.0015, 0.3473, 0.2485]]}}, "values": {"formation_energy_eV_per_atom": -1.714, "energy_above_hull_meV_per_atom": 93, "cohesive_energy_eV_per_atom": 3.51, "band_gap_eV": 0.98, "gap_is_direct": false, "least_direct_gap_eV": 1.0, "density_g_per_cm3": 4.25, "volume_Å3_per_atom": 28.24, "magnetic_order": "ferromagnetic", "kind_of_order_is_decided_in_this_method": false, "net_moment_μB_per_formula_unit": 5.0, "formation_energy_with_spin_orbit_eV_per_atom": -1.694, "band_gap_with_spin_orbit_eV": 0.78, "dimensions_of_bonding": 3, "is_polar": false, "nearest_neighbours_Å": {"Sb–Cl": 2.66, "Pu–Cl": 2.73}, "neighbours": {"Pu": "6 Cl at 2.73 Å [PuCl₆ octahedron]", "Sb": "6 Cl at 2.66 Å [SbCl₆ octahedron]", "Cl": "1 Sb at 2.66 Å and 1 Pu at 2.73 Å"}, "lowest_mixture_of_other_formulas": [{"formula": "PuCl3", "space_group": "P6_3/m", "share_of_atoms": 0.5, "formation_energy_eV_per_atom": -2.514, "structure_is_from": "the Materials Project"}, {"formula": "SbCl3", "space_group": "Pnma", "share_of_atoms": 0.5, "formation_energy_eV_per_atom": -1.099, "structure_is_from": "the Materials Project"}], "energy_above_that_mixture_meV_per_atom": 93}, "notes_on_the_results": {"notes": ["Through its 6 Cl, Pu shares corners with 6 Sb. Through its 6 Cl, Sb shares corners with 6 Pu.", "The formation energy is relative to distorted δ-Pu (not its usual form, antiferromagnetic in r²SCAN+rVV10, unlike the real metal), rhombohedral Sb and Cl₂ molecules.", "The magnetic order is undecided, since the lowest states are too close to rank with confidence.", "A distortion to a lower symmetry strains the crystal by up to 0.5%, which is averaged out in the structure that is given. Before that averaging, Pu has 6 Cl (4 at 2.72 and 2 at 2.74 Å).", "The band gap is indirect, from the zone-boundary point k = (0.5, 0, 0.5) to the zone-boundary point k = (0, 0.5, 1). Both edges of the gap belong to the majority spin. The least direct gap within one spin lies at the zone-boundary point k = (0, 0.5, 1). r²SCAN puts the filled 5f levels of plutonium too high and the empty ones too low, so the real gap may be much wider than r²SCAN's, as it was by 1.5 to 2 eV in our tests of three dioxides. Here k is in the reciprocal axes of the conventional cell."]}, "run_times": {"relaxation_and_ground_state": ["The learned potential PET-OMat, first guess at the structure, which DFT may not use (8 atoms): 10 s on 4 vCPUs (AMD EPYC).", "r²SCAN+rVV10 single point, 4 runs (8 atoms, spin-polarised): from 49 s (98 k-points, light settings) to 87 s (50 k-points) on 4 vCPUs (Intel Xeon), summing to 4.1 min.", "r²SCAN+rVV10 single point, 17 runs (spin-polarised): from 24 s (8 atoms, 80 k-points, light settings) to 4.9 min (16 atoms, 80 k-points) on 16 vCPUs (Intel Xeon), summing to 23 min.", "r²SCAN+rVV10 relaxation, 3 runs (spin-polarised): from 2.6 min (8 atoms, 196 k-points, 6 steps) to 6.2 min (8 atoms, 100 k-points, 12 steps) on 16 vCPUs (Intel Xeon), summing to 12 min.", "r²SCAN+rVV10 single point with band energies, 3 runs (8 atoms, spin-polarised): from 93 s (60 k-points, bands at 17 k-points) to 1.8 min (180 k-points, bands at 263 k-points) on 16 vCPUs (Intel Xeon), summing to 5.0 min.", "r²SCAN+rVV10+SOC single point with band energies, 2 runs (8 atoms, 60 k-points): 4.3 min (bands at 17 k-points) and 5.0 min (with a search for the band edges over many further k-points) on 16 vCPUs (Intel Xeon).", "Together these used 13 vCPU-hours."]}}